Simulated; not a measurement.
{"material": "Au(001) on K-ended KMgF₃(001) (cubic perovskite structure)", "family": "metal films on oxides and halides", "design": {"metal": "Au(001)", "substrate": "KMgF3(001):K"}, "interface": "Au(001) on K-ended KMgF₃(001) (cubic perovskite structure)", "metal_structure": "fcc", "model": "A clean film on a clean face, at 0 K. It is strained to a common cell with at least six of its atoms to a layer, and never to a smaller one or a multiple of that, even where the two lattices match, so it usually meets the face at many different sites. The work of adhesion is the work to part them, or twice the metal's surface energy if that is less. The contact angle follows from it by the Young–Dupré equation.", "method": "r²SCAN+rVV10 with PAW at 450 eV, in the DFT code. The learned potential PET-MAD searched for the face's reconstruction and the film's placing, and DFT relaxed the lowest that it found, with the ceramic's lower half held and the film's outer layers rigid. There is no dipole correction. Each material's crystal and surface energy, and an insulator's band edges, were calculated once beforehand, and aren't among this design's timed runs.", "check_against_measurements": {"summary": "The work of adhesion was compared with published wetting, mostly read at second hand (Harding 1970, Ogino 1973, Li 1992, Gladkikh 2015, and others). Nearly all is of liquid drops, whose works were divided by 0.78, the median ratio of the liquids' measured tensions to the calculated surface energies. On 46 pairs, changes were 0.73 J/m² off, against 0.84 for predicting none, but changes of substrate alone were no better than predicting none, and Fe, Co and Ni on silica came out about 1 J/m² too low. So the least change is supported only for a change of metal. A single contact angle, fitted to all pairs, does better, at 0.60. Pairs that reacted in the laboratory were left out, though some are allowed here, such as Ti on MgO. The angle was not scored, and the height and the barrier are unchecked. Three pairs that were found later, on Y₂O₃ and BaTiO₃, were missed by 0.4 to 0.6 J/m², and leave those figures nearly as they are. Only 16 of the listed crystals were compared, so the rest are unchecked, as are films of Sb, Bi and compounds.", "properties": {"work of adhesion": {"bar": "missed, with an error in a change of 0.73 J/m² where at most 0.45 was allowed, and 73% of signs right where 80% were needed", "least_change_taken_as_resolved": "0.8 J/m²"}}, "failed": {"a work of adhesion's change between two substrates": "an error in a change of 0.68 J/m², against a bar of 0.45 and 0.60 for predicting no change"}}, "warnings": ["This face's ending names its highest atoms, or an ionic crystal's highest cation, which needn't make up its whole outer plane."], "work_of_adhesion_J_per_m2": 0.36, "work_to_part_J_per_m2": 0.36, "work_to_part_before_sides_relax_J_per_m2": 0.37, "work_to_part_by_PET_MAD_J_per_m2": 0.12, "given_back_as_sides_relax_J_per_m2": {"film": 0.01, "ceramic": 0.0}, "contact_angle_degrees": 138, "metal_surface_energy_J_per_m2": 1.39, "ceramic_surface_energy_mean_of_both_faces_J_per_m2": 0.71, "first_layer_above_highest_ceramic_atom_angstrom": 2.92, "first_layer_to_nearest_ceramic_atom": {"Au–K": {"least_angstrom": 3.15, "mean_angstrom": 3.42, "film_atoms": 9, "film_atoms_near_the_least": 6, "near_means_within_angstrom": 0.35}, "Au–F": {"least_angstrom": 2.96, "mean_angstrom": 3.38, "film_atoms": 9, "film_atoms_near_the_least": 4, "near_means_within_angstrom": 0.35}, "Au–Mg": {"least_angstrom": 4.91, "mean_angstrom": 5.2, "film_atoms": 9, "film_atoms_near_the_least": 4, "near_means_within_angstrom": 0.35}}, "in_the_top_angstrom_of_a_cell_of_the_bare_face": "1 F and 1 K", "area_angstrom2": 78.5, "film_principal_strains": [0.0186, 0.0186], "angle_as_laid_between_film_shortest_in_plane_bond_and_face_shortest_repeat_degrees": 26.6, "k_mesh": [3, 3, 1], "electron_barrier_with_HSE06_edges_eV": 5.69, "ceramic_HSE06_gap_on_its_mesh_eV": 9.72, "barrier_range_over_the_middle_atoms_eV": 0.12, "barrier_definition": "The bulk's HSE06 conduction edge, lined up on the electrostatic potential at the slab's middle atoms, less the slab's r²SCAN+rVV10 Fermi level. The range is the span of those atoms' line-ups. That span is between single sites of a thin, relaxed slab, and isn't the mean's error. In 173 test designs the innermost atoms alone moved the mean by at most about 0.25 eV.", "bulk_HSE06_and_r2SCAN_edges_seconds_on_16_CPUs": 21, "crystals": ["KMgF₃ is indexed in Pm-3m, with a = 3.962 Å, as DFT relaxed it. It started from the Crystallography Open Database's entry 9006966, which PET-MAD relaxed first."], "structure_relaxed_by_PET_MAD": {"cell_angstrom": [[3.962, 7.924, 0.0], [-7.924, 3.962, 0.0], [0.0, 0.0, 30.27]], "elements": ["K", "K", "K", "K", "K", "F", "F", "F", "F", "F", "Mg", "Mg", "Mg", "Mg", "Mg", "F", "F", "F", "F", "F", "F", "F", "F", "F", "F", "K", "K", "K", "K", "K", "F", "F", "F", "F", "F", "Mg", "Mg", "Mg", "Mg", "Mg", "F", "F", "F", "F", "F", "F", "F", "F", "F", "F", "K", "K", "K", "K", "K", "F", "F", "F", "F", "F", "Mg", "Mg", "Mg", "Mg", "Mg", "F", "F", "F", "F", "F", "F", "F", "F", "F", "F", "Au", "Au", "Au", "Au", "Au", "Au", "Au", "Au", "Au", "Au", "Au", "Au", "Au", "Au", "Au", "Au", "Au", "Au", "Au", "Au", "Au", "Au", "Au", "Au", "Au", "Au", "Au", "Au", "Au", "Au", "Au", "Au", "Au", "Au", "Au", "Au"], "positions_angstrom": [[-3.948, 3.962, 15.426], [-3.949, 7.95, 15.469], [-7.944, 3.978, 15.457], [0.025, 3.943, 15.464], [-0.023, 7.894, 15.452], [-1.961, 2.001, 15.507], [-1.99, 5.955, 15.501], [-1.966, 9.886, 15.511], [-5.955, 5.938, 15.504], [1.986, 5.943, 15.496], [-1.978, 1.983, 13.53], [-1.981, 5.944, 13.528], [-1.978, 9.905, 13.533], [-5.941, 5.943, 13.53], [1.983, 5.944, 13.529], [-3.959, 1.98, 13.499], [-3.962, 5.942, 13.494], [-3.958, 9.908, 13.498], [0.002, 1.98, 13.487], [-0.0, 5.942, 13.494], [-1.98, 3.963, 13.493], [-1.981, 7.925, 13.489], [-5.941, 3.96, 13.503], [1.984, 3.961, 13.495], [1.98, 7.927, 13.501], [-3.961, 3.96, 11.535], [-3.961, 7.922, 11.538], [0.003, -0.002, 11.538], [0.001, 3.961, 11.538], [0.002, 7.924, 11.537], [-1.983, 1.981, 11.516], [-1.982, 5.943, 11.515], [-1.979, 9.907, 11.516], [-5.942, 5.94, 11.516], [1.982, 5.945, 11.516], [-1.981, 1.981, 9.528], [-1.981, 5.943, 9.528], [-1.981, 9.905, 9.528], [-5.943, 5.943, 9.528], [1.981, 5.943, 9.528], [-3.962, 1.981, 9.528], [-3.962, 5.943, 9.528], [-3.962, 9.905, 9.528], [0.0, 1.981, 9.528], [0.0, 5.943, 9.528], [-1.981, 3.962, 9.528], [-1.981, 7.924, 9.528], [-5.943, 3.962, 9.528], [1.981, 3.962, 9.528], [1.981, 7.924, 9.528], [-3.962, 3.962, 7.5], [-3.962, 7.924, 7.5], [-7.924, 3.962, 7.5], [0.0, 3.962, 7.5], [0.0, 7.924, 7.5], [-1.981, 1.981, 7.549], [-1.981, 5.943, 7.549], [-1.981, 9.905, 7.549], [-5.943, 5.943, 7.549], [1.981, 5.943, 7.549], [-1.981, 1.981, 5.614], [-1.981, 5.943, 5.614], [-1.981, 9.905, 5.614], [-5.943, 5.943, 5.614], [1.981, 5.943, 5.614], [-3.962, 1.981, 5.5], [-3.962, 5.943, 5.5], [-3.962, 9.905, 5.5], [0.0, 1.981, 5.5], [0.0, 5.943, 5.5], [-1.981, 3.962, 5.5], [-1.981, 7.924, 5.5], [-5.943, 3.962, 5.5], [-5.943, 7.924, 5.5], [1.981, 7.924, 5.5], [-2.817, 6.64, 18.648], [-0.172, 5.354, 18.688], [-5.473, 7.973, 18.686], [-4.148, 4.012, 18.732], [-1.508, 2.695, 18.633], [-6.779, 5.336, 18.644], [-1.503, 9.294, 18.624], [1.169, 7.973, 18.7], [-4.139, 10.593, 18.691], [-3.47, 8.62, 20.668], [-0.851, 7.328, 20.667], [1.801, 5.988, 20.693], [-4.807, 6.001, 20.682], [-2.152, 4.668, 20.678], [0.466, 3.342, 20.665], [-6.135, 3.344, 20.678], [-3.485, 2.021, 20.676], [-0.828, 0.722, 20.67], [-2.824, 6.654, 22.72], [-0.183, 5.334, 22.72], [-5.466, 7.975, 22.72], [-4.145, 4.013, 22.72], [-1.504, 2.692, 22.72], [-6.786, 5.334, 22.72], [-1.504, 9.296, 22.72], [1.138, 7.975, 22.72], [-4.145, 10.616, 22.72], [-3.485, 8.635, 24.77], [-0.843, 7.315, 24.77], [1.798, 5.994, 24.77], [-4.806, 5.994, 24.77], [-2.164, 4.673, 24.77], [0.477, 3.352, 24.77], [-6.126, 3.352, 24.77], [-3.485, 2.032, 24.77], [-0.843, 0.711, 24.77]]}, "structure_relaxed_by_DFT": {"cell_angstrom": [[3.962, 7.924, 0.0], [-7.924, 3.962, 0.0], [0.0, 0.0, 30.27]], "elements": ["K", "K", "K", "K", "K", "F", "F", "F", "F", "F", "Mg", "Mg", "Mg", "Mg", "Mg", "F", "F", "F", "F", "F", "F", "F", "F", "F", "F", "K", "K", "K", "K", "K", "F", "F", "F", "F", "F", "Mg", "Mg", "Mg", "Mg", "Mg", "F", "F", "F", "F", "F", "F", "F", "F", "F", "F", "K", "K", "K", "K", "K", "F", "F", "F", "F", "F", "Mg", "Mg", "Mg", "Mg", "Mg", "F", "F", "F", "F", "F", "F", "F", "F", "F", "F", "Au", "Au", "Au", "Au", "Au", "Au", "Au", "Au", "Au", "Au", "Au", "Au", "Au", "Au", "Au", "Au", "Au", "Au", "Au", "Au", "Au", "Au", "Au", "Au", "Au", "Au", "Au", "Au", "Au", "Au", "Au", "Au", "Au", "Au", "Au", "Au"], "positions_angstrom": [[-3.955, 3.967, 15.368], [-3.963, 7.943, 15.398], [-7.942, 3.968, 15.391], [0.02, 3.956, 15.398], [-0.012, 7.903, 15.389], [-1.963, 2.002, 15.507], [-1.994, 5.96, 15.498], [-1.968, 9.879, 15.511], [-5.969, 5.935, 15.499], [1.985, 5.94, 15.478], [-1.98, 1.984, 13.519], [-1.984, 5.945, 13.516], [-1.979, 9.902, 13.52], [-5.947, 5.941, 13.517], [1.981, 5.943, 13.513], [-3.96, 1.981, 13.497], [-3.966, 5.943, 13.492], [-3.958, 9.908, 13.489], [-0.002, 1.98, 13.482], [-0.003, 5.942, 13.486], [-1.981, 3.965, 13.49], [-1.982, 7.925, 13.483], [-5.943, 3.958, 13.497], [1.982, 3.959, 13.484], [1.979, 7.928, 13.49], [-3.963, 3.962, 11.502], [-3.963, 7.924, 11.504], [0.0, -0.0, 11.504], [-0.001, 3.962, 11.504], [0.0, 7.925, 11.504], [-1.984, 1.983, 11.517], [-1.984, 5.943, 11.516], [-1.978, 9.907, 11.518], [-5.943, 5.938, 11.516], [1.982, 5.945, 11.515], [-1.981, 1.981, 9.528], [-1.981, 5.943, 9.528], [-1.981, 9.905, 9.528], [-5.943, 5.943, 9.528], [1.981, 5.943, 9.528], [-3.962, 1.981, 9.528], [-3.962, 5.943, 9.528], [-3.962, 9.905, 9.528], [0.0, 1.981, 9.528], [0.0, 5.943, 9.528], [-1.981, 3.962, 9.528], [-1.981, 7.924, 9.528], [-5.943, 3.962, 9.528], [1.981, 3.962, 9.528], [1.981, 7.924, 9.528], [-3.962, 3.962, 7.5], [-3.962, 7.924, 7.5], [-7.924, 3.962, 7.5], [0.0, 3.962, 7.5], [0.0, 7.924, 7.5], [-1.981, 1.981, 7.549], [-1.981, 5.943, 7.549], [-1.981, 9.905, 7.549], [-5.943, 5.943, 7.549], [1.981, 5.943, 7.549], [-1.981, 1.981, 5.614], [-1.981, 5.943, 5.614], [-1.981, 9.905, 5.614], [-5.943, 5.943, 5.614], [1.981, 5.943, 5.614], [-3.962, 1.981, 5.5], [-3.962, 5.943, 5.5], [-3.962, 9.905, 5.5], [0.0, 1.981, 5.5], [0.0, 5.943, 5.5], [-1.981, 3.962, 5.5], [-1.981, 7.924, 5.5], [-5.943, 3.962, 5.5], [-5.943, 7.924, 5.5], [1.981, 7.924, 5.5], [-2.82, 6.631, 18.407], [-0.178, 5.342, 18.457], [-5.476, 7.98, 18.453], [-4.15, 4.012, 18.513], [-1.521, 2.679, 18.382], [-6.769, 5.337, 18.4], [-1.513, 9.309, 18.376], [1.15, 7.961, 18.469], [-4.161, 10.6, 18.46], [-3.468, 8.62, 20.37], [-0.861, 7.329, 20.373], [1.795, 5.986, 20.414], [-4.808, 6.005, 20.394], [-2.151, 4.662, 20.39], [0.46, 3.334, 20.368], [-6.142, 3.345, 20.388], [-3.489, 2.016, 20.386], [-0.83, 0.725, 20.375], [-2.826, 6.65, 22.364], [-0.184, 5.329, 22.364], [-5.467, 7.971, 22.364], [-4.146, 4.009, 22.364], [-1.505, 2.688, 22.364], [-6.788, 5.329, 22.364], [-1.505, 9.292, 22.364], [1.136, 7.971, 22.364], [-4.146, 10.612, 22.364], [-3.486, 8.631, 24.414], [-0.845, 7.31, 24.414], [1.797, 5.99, 24.414], [-4.807, 5.99, 24.414], [-2.165, 4.669, 24.414], [0.476, 3.348, 24.414], [-6.128, 3.348, 24.414], [-3.486, 2.028, 24.414], [-0.845, 0.707, 24.414]]}, "run_times": ["search of a film's placings with PET-MAD (111 atoms): 91 s on 16 vCPUs (AMD EPYC).", "r²SCAN+rVV10 relaxation of a slab, 5 runs (36 to 111 atoms): 35 to 286 s each on 16 vCPUs (AMD EPYC).", "r²SCAN+rVV10 levels of a slab (111 atoms): 83 s on 16 vCPUs (AMD EPYC)."]}